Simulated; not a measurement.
{"material": "monolayer MoTe₂ on RuAl(110)", "family": "contacts to monolayer semiconductors", "design": {"channel": "MoTe2", "contact": "RuAl", "face": null}, "system": "monolayer MoTe₂ on RuAl(110)", "channel": "MoTe₂", "contact": "RuAl", "contact_structure": "B2", "contact_face": "(110)", "method": "One unstrained sheet on a slab of the contact, relaxed in r²SCAN+rVV10 by our DFT code, with 0.1 eV of Gaussian smearing, from a structure that the learned potential PET-MAD had chosen and relaxed. The free sheet's HSE06 band edges, with spin–orbit shifts from r²SCAN in VASP, are placed by the electrostatic potential at the sheet's innermost atoms. The values are the cells' weighted mean.", "check_against_measurements": {"summary": "Against published spectra of 18 monolayers on clean conductors (such as those of Bruix et al.), hole barriers were 0.20 eV off (root mean square, and 0.64 at worst), and the change from one channel to another 0.13 eV off, while three monolayer transistors' electron barriers (Xing et al. and Liu et al.) were 0.16 to 0.63 eV under the calculated ones. The change from one contact to another is much less sure: in those spectra it was 0.23 eV off, no better than predicting no change (0.20), and in devices, mostly of thicker flakes that were calculated as one sheet, it was 0.34 eV off against 0.42, a gain that rests on one laboratory's series, with only 5 of 14 large calculated changes measured at half their size or more. One more measured contact gave no result, as its relaxation didn't settle. A later comparison, with one spectrum each of MoSSe, WSSe, PtTe₂, phosphorene, arsenene and PbI₂ (such as that of Sakano et al.), was worse: their hole barriers were 0.38 eV off (0.73 for phosphorene), and a change of channel 0.41 eV, against 0.73 for predicting none. Beyond those, only the dichalcogenides of Mo and W, PtSe₂, InSe and GaSe were compared. The other properties, the metallic compounds and most of the other contacts weren't.", "properties": {"electron barrier": {"bar": "missed, with an error of 0.23 eV in a change of contact in spectra, against 0.20 for predicting no change, though it met the bar in devices and, over all the spectra, for a change of channel", "least_change_taken_as_resolved": "0.45 eV"}, "hole barrier": {"bar": "missed, with an error of 0.23 eV in a change of contact in spectra, against 0.20 for predicting no change, though it met the bar in devices and, over all the spectra, for a change of channel", "least_change_taken_as_resolved": "0.45 eV"}}, "failed": {"a barrier's change between two contacts, against spectra": "an error in a change of 0.23 eV, against a bar of 0.40 and 0.20 for predicting no change, though it beat that against devices"}}, "limits": "This is an ideal, clean and static contact to an undoped sheet, unlike a metal that is evaporated straight onto one. The free sheet's edges are moved rigidly, which leaves out the contact's screening of the gap and the mixing of their states. Barriers read from transistors can be far lower. Only pure Fe, Co and Ni have spin, and no charge density wave is looked for. The sheet can shift one thin slab's work function by up to about 0.3 eV.", "caution": "Some of these results are doubtful; see the notes after them.", "definitions": "The electron barrier is the sheet's conduction edge less the Fermi level, and the hole barrier the Fermi level less its valence edge. The spacing is between the two facing planes of atoms. The work of separation parts the two without letting either relax.", "free_sheet": {"structure": "2H", "lattice_A": [3.539, 3.539], "ionisation_energy_eV": 5.079, "electron_affinity_eV": 3.703}, "values": {"electron_barrier_eV": 0.659, "hole_barrier_eV": 0.717, "work_function_of_slab_underside_eV": 4.852, "vacuum_level_change_on_adding_sheet_eV": -0.563, "rigid_work_of_separation_J_per_m2": 1.654, "spacing_between_outer_planes_A": 2.584}, "cells": [{"contact_thickness": "5 planes", "contact_strains": [0.0297, -0.0191], "area_A2": 75.92, "weight": 0.5, "values": {"electron_barrier_eV": 0.674, "hole_barrier_eV": 0.702, "work_function_of_slab_underside_eV": 4.854, "vacuum_level_change_on_adding_sheet_eV": -0.55, "rigid_work_of_separation_J_per_m2": 1.661, "spacing_between_outer_planes_A": 2.58}, "largest_force_eV_per_A": 0.013, "structure_from_learned_potential": {"cell_A": [[-0.0, 6.129, 0.0], [-12.386, -3.065, 0.0], [0.0, 0.0, 28.587]], "symbols": ["Mo", "Te", "Te", "Mo", "Te", "Te", "Mo", "Te", "Te", "Mo", "Te", "Te", "Mo", "Te", "Te", "Mo", "Te", "Te", "Mo", "Te", "Te", "Ru", "Ru", "Ru", "Ru", "Ru", "Ru", "Al", "Al", "Al", "Al", "Al", "Al", "Ru", "Ru", "Ru", "Ru", "Ru", "Ru", "Al", "Al", "Al", "Al", "Al", "Al", "Ru", "Ru", "Ru", "Ru", "Ru", "Ru", "Al", "Al", "Al", "Al", "Al", "Al", "Ru", "Ru", "Ru", "Ru", "Ru", "Ru", "Al", "Al", "Al", "Al", "Al", "Al", "Ru", "Ru", "Ru", "Ru", "Ru", "Ru", "Al", "Al", "Al", "Al", "Al", "Al"], "positions_A": [[-19.592, 1.098, 19.761], [-19.688, 3.138, 21.549], [-19.743, 3.122, 17.962], [-16.049, 1.044, 19.768], [-16.125, 3.124, 21.517], [-16.164, 3.098, 17.984], [-17.93, 4.16, 19.753], [-17.843, 6.194, 21.555], [-17.798, 6.18, 17.945], [-12.609, 1.011, 19.775], [-12.571, 3.119, 21.5], [-12.553, 3.085, 18.0], [-14.361, 4.171, 19.732], [-14.337, 6.154, 21.587], [-14.324, 6.141, 17.809], [-9.108, 1.071, 19.766], [-9.008, 3.134, 21.534], [-8.956, 3.116, 17.973], [-10.767, 4.172, 19.744], [-10.836, 6.177, 21.575], [-10.877, 6.165, 17.898], [-0.01, 0.001, 15.462], [-4.101, 0.0, 15.461], [-8.211, -0.006, 15.482], [-0.001, 3.066, 15.573], [-4.143, 3.064, 15.543], [-8.304, 3.061, 15.469], [-10.328, 1.549, 15.259], [-2.064, 4.64, 15.251], [-6.19, 4.601, 15.263], [-10.332, -1.547, 15.258], [-2.063, 1.496, 15.25], [-6.185, 1.528, 15.262], [-10.322, 3.065, 13.272], [-2.064, 0.0, 13.272], [-6.193, 0.0, 13.272], [-10.322, 0.0, 13.272], [-2.064, 3.065, 13.272], [-6.193, 3.065, 13.272], [-8.257, 1.532, 13.312], [-12.386, 1.532, 13.312], [-4.129, 4.597, 13.312], [-8.257, -1.532, 13.312], [-12.386, -1.532, 13.312], [-4.129, 1.532, 13.312], [-8.257, 3.065, 11.186], [-12.386, 3.065, 11.186], [-4.129, 0.0, 11.186], [-8.257, 0.0, 11.186], [-12.386, 0.0, 11.186], [-4.129, 3.065, 11.186], [-6.193, 1.532, 11.182], [-10.322, 1.532, 11.182], [-2.064, 4.597, 11.182], [-6.193, 4.597, 11.182], [-10.322, -1.532, 11.182], [-2.064, 1.532, 11.182], [-6.193, 3.065, 9.102], [-10.322, 3.065, 9.102], [-2.064, 0.0, 9.102], [-6.193, 0.0, 9.102], [-10.322, 0.0, 9.102], [-2.064, 3.065, 9.102], [-4.129, 1.532, 9.073], [-8.257, 1.532, 9.073], [0.0, 4.597, 9.073], [-4.129, 4.597, 9.073], [-8.257, -1.532, 9.073], [0.0, 1.532, 9.073], [-4.129, 3.065, 7.0], [-8.257, 3.065, 7.0], [0.0, 0.0, 7.0], [-4.129, 0.0, 7.0], [-8.257, 0.0, 7.0], [0.0, 3.065, 7.0], [-2.064, 1.532, 7.042], [-6.193, 1.532, 7.042], [-10.322, 1.532, 7.042], [-2.064, 4.597, 7.042], [-6.193, -1.532, 7.042], [-10.322, -1.532, 7.042]]}, "structure_after_dft": {"cell_A": [[-0.0, 6.129, 0.0], [-12.386, -3.065, 0.0], [0.0, 0.0, 28.587]], "symbols": ["Mo", "Te", "Te", "Mo", "Te", "Te", "Mo", "Te", "Te", "Mo", "Te", "Te", "Mo", "Te", "Te", "Mo", "Te", "Te", "Mo", "Te", "Te", "Ru", "Ru", "Ru", "Ru", "Ru", "Ru", "Al", "Al", "Al", "Al", "Al", "Al", "Ru", "Ru", "Ru", "Ru", "Ru", "Ru", "Al", "Al", "Al", "Al", "Al", "Al", "Ru", "Ru", "Ru", "Ru", "Ru", "Ru", "Al", "Al", "Al", "Al", "Al", "Al", "Ru", "Ru", "Ru", "Ru", "Ru", "Ru", "Al", "Al", "Al", "Al", "Al", "Al", "Ru", "Ru", "Ru", "Ru", "Ru", "Ru", "Al", "Al", "Al", "Al", "Al", "Al"], "positions_A": [[-19.586, 1.084, 19.744], [-19.691, 3.127, 21.53], [-19.758, 3.118, 17.953], [-16.037, 1.046, 19.755], [-16.125, 3.127, 21.502], [-16.161, 3.1, 17.975], [-17.934, 4.153, 19.734], [-17.838, 6.183, 21.541], [-17.771, 6.179, 17.939], [-12.614, 1.031, 19.767], [-12.57, 3.126, 21.5], [-12.549, 3.09, 17.987], [-14.351, 4.183, 19.719], [-14.336, 6.158, 21.588], [-14.311, 6.151, 17.828], [-9.109, 1.075, 19.749], [-9.002, 3.128, 21.524], [-8.943, 3.115, 17.96], [-10.765, 4.161, 19.732], [-10.836, 6.173, 21.562], [-10.901, 6.168, 17.914], [-0.007, 0.001, 15.436], [-4.111, 0.002, 15.435], [-8.221, -0.007, 15.458], [0.005, 3.049, 15.561], [-4.147, 3.051, 15.521], [-8.292, 3.061, 15.444], [-10.327, 1.554, 15.243], [-2.064, 4.64, 15.231], [-6.188, 4.607, 15.245], [-10.322, -1.55, 15.238], [-2.064, 1.493, 15.225], [-6.195, 1.526, 15.243], [-10.322, 3.065, 13.245], [-2.064, 0.0, 13.245], [-6.193, 0.0, 13.245], [-10.322, 0.0, 13.245], [-2.064, 3.065, 13.245], [-6.193, 3.065, 13.245], [-8.257, 1.532, 13.325], [-12.386, 1.532, 13.325], [-4.129, 4.597, 13.325], [-8.257, -1.532, 13.325], [-12.386, -1.532, 13.325], [-4.129, 1.532, 13.325], [-8.257, 3.065, 11.2], [-12.386, 3.065, 11.2], [-4.129, 0.0, 11.2], [-8.257, 0.0, 11.2], [-12.386, 0.0, 11.2], [-4.129, 3.065, 11.2], [-6.193, 1.532, 11.169], [-10.322, 1.532, 11.169], [-2.064, 4.597, 11.169], [-6.193, 4.597, 11.169], [-10.322, -1.532, 11.169], [-2.064, 1.532, 11.169], [-6.193, 3.065, 9.103], [-10.322, 3.065, 9.103], [-2.064, 0.0, 9.103], [-6.193, 0.0, 9.103], [-10.322, 0.0, 9.103], [-2.064, 3.065, 9.103], [-4.129, 1.532, 9.106], [-8.257, 1.532, 9.106], [0.0, 4.597, 9.106], [-4.129, 4.597, 9.106], [-8.257, -1.532, 9.106], [0.0, 1.532, 9.106], [-4.129, 3.065, 7.022], [-8.257, 3.065, 7.022], [0.0, 0.0, 7.022], [-4.129, 0.0, 7.022], [-8.257, 0.0, 7.022], [0.0, 3.065, 7.022], [-2.064, 1.532, 7.032], [-6.193, 1.532, 7.032], [-10.322, 1.532, 7.032], [-2.064, 4.597, 7.032], [-6.193, -1.532, 7.032], [-10.322, -1.532, 7.032]]}}, {"contact_thickness": "6 planes", "contact_strains": [0.0297, -0.0191], "area_A2": 75.92, "weight": 0.5, "values": {"electron_barrier_eV": 0.644, "hole_barrier_eV": 0.732, "work_function_of_slab_underside_eV": 4.85, "vacuum_level_change_on_adding_sheet_eV": -0.576, "rigid_work_of_separation_J_per_m2": 1.646, "spacing_between_outer_planes_A": 2.587}, "largest_force_eV_per_A": 0.028, "structure_from_learned_potential": {"cell_A": [[-0.0, 6.129, 0.0], [-12.386, -3.065, 0.0], [0.0, 0.0, 30.69]], "symbols": ["Mo", "Te", "Te", "Mo", "Te", "Te", "Mo", "Te", "Te", "Mo", "Te", "Te", "Mo", "Te", "Te", "Mo", "Te", "Te", "Mo", "Te", "Te", "Ru", "Ru", "Ru", "Ru", "Ru", "Ru", "Al", "Al", "Al", "Al", "Al", "Al", "Ru", "Ru", "Ru", "Ru", "Ru", "Ru", "Al", "Al", "Al", "Al", "Al", "Al", "Ru", "Ru", "Ru", "Ru", "Ru", "Ru", "Al", "Al", "Al", "Al", "Al", "Al", "Ru", "Ru", "Ru", "Ru", "Ru", "Ru", "Al", "Al", "Al", "Al", "Al", "Al", "Ru", "Ru", "Ru", "Ru", "Ru", "Ru", "Al", "Al", "Al", "Al", "Al", "Al", "Ru", "Ru", "Ru", "Ru", "Ru", "Ru", "Al", "Al", "Al", "Al", "Al", "Al"], "positions_A": [[-22.752, 4.172, 21.83], [-22.757, 6.151, 23.69], [-22.761, 6.138, 19.895], [-19.171, 4.171, 21.849], [-19.253, 6.187, 23.666], [-19.297, 6.175, 20.028], [-21.042, 7.152, 21.87], [-20.976, 9.249, 23.606], [-20.944, 9.22, 20.093], [-15.608, 4.153, 21.862], [-15.706, 6.2, 23.642], [-15.761, 6.183, 20.066], [-17.511, 7.208, 21.863], [-17.412, 9.265, 23.637], [-17.359, 9.248, 20.069], [-12.094, 4.086, 21.871], [-12.143, 6.184, 23.606], [-12.169, 6.153, 20.094], [-13.951, 7.228, 21.847], [-13.873, 9.247, 23.665], [-13.831, 9.235, 20.016], [-0.002, 0.0, 17.666], [-4.177, -0.006, 17.577], [-8.279, 0.001, 17.562], [0.013, 3.065, 17.56], [-4.08, 3.059, 17.57], [-8.252, 3.064, 17.656], [-10.325, 1.493, 17.345], [-2.056, 4.587, 17.356], [-6.199, 4.603, 17.358], [-10.325, -1.486, 17.346], [-2.06, 1.543, 17.358], [-6.204, 1.526, 17.357], [-10.322, 3.065, 15.367], [-2.064, 0.0, 15.367], [-6.193, 0.0, 15.367], [-10.322, 0.0, 15.367], [-2.064, 3.065, 15.367], [-6.193, 3.065, 15.367], [-8.257, 1.532, 15.418], [-12.386, 1.532, 15.418], [-4.129, 4.597, 15.418], [-8.257, -1.532, 15.418], [-12.386, -1.532, 15.418], [-4.129, 1.532, 15.418], [-8.257, 3.065, 13.298], [-12.386, 3.065, 13.298], [-4.129, 0.0, 13.298], [-8.257, 0.0, 13.298], [-12.386, 0.0, 13.298], [-4.129, 3.065, 13.298], [-6.193, 1.532, 13.271], [-10.322, 1.532, 13.271], [-2.064, 4.597, 13.271], [-6.193, 4.597, 13.271], [-10.322, -1.532, 13.271], [-2.064, 1.532, 13.271], [-6.193, 3.065, 11.174], [-10.322, 3.065, 11.174], [-2.064, 0.0, 11.174], [-6.193, 0.0, 11.174], [-10.322, 0.0, 11.174], [-2.064, 3.065, 11.174], [-4.129, 1.532, 11.205], [-8.257, 1.532, 11.205], [0.0, 4.597, 11.205], [-4.129, 4.597, 11.205], [-8.257, -1.532, 11.205], [0.0, 1.532, 11.205], [-4.129, 3.065, 9.115], [-8.257, 3.065, 9.115], [0.0, 0.0, 9.115], [-4.129, 0.0, 9.115], [-8.257, 0.0, 9.115], [0.0, 3.065, 9.115], [-2.064, 1.532, 9.063], [-6.193, 1.532, 9.063], [-10.322, 1.532, 9.063], [-2.064, 4.597, 9.063], [-6.193, -1.532, 9.063], [-10.322, -1.532, 9.063], [-2.064, 3.065, 7.0], [-6.193, 3.065, 7.0], [-10.322, 3.065, 7.0], [-2.064, 0.0, 7.0], [-6.193, 0.0, 7.0], [-10.322, 0.0, 7.0], [0.0, 1.532, 7.05], [-4.129, 1.532, 7.05], [-8.257, 1.532, 7.05], [0.0, 4.597, 7.05], [-4.129, 4.597, 7.05], [-8.257, -1.532, 7.05]]}, "structure_after_dft": {"cell_A": [[-0.0, 6.129, 0.0], [-12.386, -3.065, 0.0], [0.0, 0.0, 30.69]], "symbols": ["Mo", "Te", "Te", "Mo", "Te", "Te", "Mo", "Te", "Te", "Mo", "Te", "Te", "Mo", "Te", "Te", "Mo", "Te", "Te", "Mo", "Te", "Te", "Ru", "Ru", "Ru", "Ru", "Ru", "Ru", "Al", "Al", "Al", "Al", "Al", "Al", "Ru", "Ru", "Ru", "Ru", "Ru", "Ru", "Al", "Al", "Al", "Al", "Al", "Al", "Ru", "Ru", "Ru", "Ru", "Ru", "Ru", "Al", "Al", "Al", "Al", "Al", "Al", "Ru", "Ru", "Ru", "Ru", "Ru", "Ru", "Al", "Al", "Al", "Al", "Al", "Al", "Ru", "Ru", "Ru", "Ru", "Ru", "Ru", "Al", "Al", "Al", "Al", "Al", "Al", "Ru", "Ru", "Ru", "Ru", "Ru", "Ru", "Al", "Al", "Al", "Al", "Al", "Al"], "positions_A": [[-22.751, 4.192, 21.829], [-22.762, 6.165, 23.7], [-22.775, 6.16, 19.942], [-19.175, 4.155, 21.836], [-19.261, 6.184, 23.649], [-19.335, 6.181, 20.04], [-21.059, 7.184, 21.868], [-20.978, 9.264, 23.614], [-20.954, 9.232, 20.082], [-15.607, 4.144, 21.85], [-15.716, 6.195, 23.628], [-15.772, 6.184, 20.063], [-17.518, 7.215, 21.846], [-17.412, 9.26, 23.63], [-17.35, 9.251, 20.059], [-12.09, 4.106, 21.874], [-12.148, 6.199, 23.608], [-12.167, 6.163, 20.092], [-13.954, 7.228, 21.836], [-13.877, 9.244, 23.662], [-13.804, 9.241, 20.024], [-0.013, -0.016, 17.642], [-4.166, -0.007, 17.556], [-8.268, 0.002, 17.538], [0.006, 3.067, 17.541], [-4.092, 3.061, 17.549], [-8.235, 3.05, 17.625], [-10.322, 1.49, 17.327], [-2.065, 4.582, 17.337], [-6.198, 4.609, 17.342], [-10.322, -1.486, 17.334], [-2.06, 1.55, 17.341], [-6.19, 1.523, 17.34], [-10.322, 3.065, 15.349], [-2.064, 0.0, 15.349], [-6.193, 0.0, 15.349], [-10.322, 0.0, 15.349], [-2.064, 3.065, 15.349], [-6.193, 3.065, 15.349], [-8.257, 1.532, 15.422], [-12.386, 1.532, 15.422], [-4.129, 4.597, 15.422], [-8.257, -1.532, 15.422], [-12.386, -1.532, 15.422], [-4.129, 1.532, 15.422], [-8.257, 3.065, 13.301], [-12.386, 3.065, 13.301], [-4.129, 0.0, 13.301], [-8.257, 0.0, 13.301], [-12.386, 0.0, 13.301], [-4.129, 3.065, 13.301], [-6.193, 1.532, 13.263], [-10.322, 1.532, 13.263], [-2.064, 4.597, 13.263], [-6.193, 4.597, 13.263], [-10.322, -1.532, 13.263], [-2.064, 1.532, 13.263], [-6.193, 3.065, 11.168], [-10.322, 3.065, 11.168], [-2.064, 0.0, 11.168], [-6.193, 0.0, 11.168], [-10.322, 0.0, 11.168], [-2.064, 3.065, 11.168], [-4.129, 1.532, 11.214], [-8.257, 1.532, 11.214], [0.0, 4.597, 11.214], [-4.129, 4.597, 11.214], [-8.257, -1.532, 11.214], [0.0, 1.532, 11.214], [-4.129, 3.065, 9.131], [-8.257, 3.065, 9.131], [0.0, 0.0, 9.131], [-4.129, 0.0, 9.131], [-8.257, 0.0, 9.131], [0.0, 3.065, 9.131], [-2.064, 1.532, 9.074], [-6.193, 1.532, 9.074], [-10.322, 1.532, 9.074], [-2.064, 4.597, 9.074], [-6.193, -1.532, 9.074], [-10.322, -1.532, 9.074], [-2.064, 3.065, 7.013], [-6.193, 3.065, 7.013], [-10.322, 3.065, 7.013], [-2.064, 0.0, 7.013], [-6.193, 0.0, 7.013], [-10.322, 0.0, 7.013], [0.0, 1.532, 7.053], [-4.129, 1.532, 7.053], [-8.257, 1.532, 7.053], [0.0, 4.597, 7.053], [-4.129, 4.597, 7.053], [-8.257, -1.532, 7.053]]}}], "notes_on_the_results": {"notes": ["the sheet is chemically bound, by over 1 J/m², so mixed states may lie in its gap, and the barriers only say where the free sheet's edges would lie"]}, "run_times": ["starting structure from the learned potential PET-MAD, 2 runs (81 to 93 atoms): 71 s each on 16 vCPUs (AMD EPYC).", "r²SCAN+rVV10 relaxation in our DFT code, 2 runs (81 to 93 atoms): 600 to 1,022 s each on 16 vCPUs (AMD EPYC, Intel Xeon).", "r²SCAN+rVV10 single point in our DFT code, 2 runs (81 to 93 atoms): 219 to 251 s each on 60 vCPUs (AMD EPYC).", "r²SCAN+rVV10 single points on the whole and its two parts in our DFT code, 2 runs (81 to 93 atoms): 193 to 471 s each on 16 vCPUs (AMD EPYC)."]}